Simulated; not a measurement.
{"formula": "K4AgZn3F12", "space_group": "Im-3m", "property": "band gap", "method": {"name": "HSE06, without phonons or spin–orbit coupling", "program": "dft", "known_error": "We have no test on such magnets, and in our tests on 44 magnetic insulators of 3d metals HSE06 missed the measured gap by 0.7 eV on average."}, "notes": ["The remaining notes are on the crystal's structure and ground state.", "r²SCAN can choose the wrong magnetic order, or give one to a crystal that really has none."], "caution": "The crystal's structure or ground state is in some doubt; see the notes after the results.", "structure": {"cell": {"a": 8.253}, "sites": [["K", "8c", 0.25, 0.25, 0.25], ["Ag", "2a", 0, 0, 0], ["Zn", "6b", 0, 0.5, 0.5], ["F", "12d", 0.25, 0, 0.5], ["F", "12e", 0.2635, 0, 0]], "relaxed_in": "r²SCAN", "starting_structure": "a calculated one from the Alexandria database"}, "values": {"band_gap_eV": 1.89, "gap_type": null, "least_direct_gap_eV": null, "sizes_of_the_largest_moments_within_atomic_spheres_μB": {"Ag": 0.62}}, "ground_state": {"method": "r²SCAN", "program": "dft", "energy_above_hull_meV_per_atom": 22, "band_gap_eV": 0.23, "magnetic_order": "antiferromagnetic"}, "notes_on_the_results": {"notes": ["Whether the gap is direct is left open, since the calculated cell, of 40 atoms, is nearly 8 copies of a smaller one, whose bands it folds together.", "The remaining notes are on the crystal's structure and ground state.", "A distortion to a lower symmetry strains the crystal by up to 1.5% and shifts atoms by up to 0.07 Å, which is averaged out in the structure that is given."]}, "run_times": {"this_property": ["HSE06 single point with band energies, 2 runs (40 atoms, 16 k-points, spin-polarised): 46 s (bands at 3 k-points) and 2.1 min (bands at 5 k-points) on 32 vCPUs."]}}